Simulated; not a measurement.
{"formula": "Na3Mn(CO3)(PO4)", "space_group": "P2_1/m", "property": "magnetic ordering temperature, exchange couplings and magnons", "method": {"name": "r²SCAN+U (U = 1.7 eV on Mn) fit to collinear orders' energies, with a classical Monte Carlo", "program": "The DFT code and UppASD 6.0.2", "known_error": "On oxides and fluorides with a U it was mostly too low, and came within a quarter of the measured ordering temperature for 7 of 9 in our first test but only 1 of 11 in a second, where it gave 0.1 to 2 times the measured one, and it was far too high for a ferromagnetic iodide."}, "notes": ["These values belong to the calculated collinear order, which may well not be the real one, and another order would have others.", "The couplings are from the energies of collinear orders, with the relaxed crystal held. 16 runs were made, in cells of up to 52 atoms. The k-meshes have 16 to 36 points.", "The model leaves out anisotropy, which can hold a collinear order against a small gain.", "The Curie–Weiss temperature is much rougher than an ordering temperature, and can have the wrong sign where couplings compete.", "A coupling's neighbours are the number of such pairs that an atom of its first site has, on average.", "With the same couplings, quantum spins S would have mean-field and Curie–Weiss temperatures (S + 1)/S times as large as these classical ones.", "With a U the couplings and magnons may still be too strong. Classical spins order too low, which can hide that in the temperature.", "The remaining notes are on the crystal's structure and ground state.", "In our tests on oxides of divalent Mn or Ni, the gap in r²SCAN with a U was mostly too narrow, by up to 1.8 eV.", "r²SCAN+U can choose the wrong magnetic order, or give one to a crystal that really has none."], "caution": "Some of these results are doubtful; see the notes after them.", "structure": {"cell": {"a": 5.116, "b": 6.726, "c": 8.972, "beta": 90.33}, "sites": [["Na", "2e", 0.2394, 0.25, 0.4174], ["Na", "4f", 0.247, 0.5005, 0.7579], ["Mn", "2e", 0.7771, 0.25, 0.8626], ["C", "2e", 0.7371, 0.25, 0.5611], ["P", "2e", 0.3004, 0.25, 0.0897], ["O", "2e", 0.1779, 0.25, 0.9326], ["O", "2e", 0.5301, 0.25, 0.6427], ["O", "2e", 0.6019, 0.25, 0.0728], ["O", "2e", 0.7176, 0.25, 0.4183], ["O", "2e", 0.9639, 0.25, 0.6246], ["O", "4f", 0.2186, 0.0661, 0.1813]], "relaxed_in": "r²SCAN+U (U = 1.7 eV on Mn)", "starting_structure": "a measured one from the Crystallography Open Database"}, "values": {"neel_temperature_K": null, "mean_field_temperature_K": null, "curie_weiss_temperature_K": -11, "model_keeps_the_order": false, "magnon_bandwidth_meV": null, "mean_spins_with_what_they_induce_μB": {"Mn": 5.0}, "chief_couplings": [{"pair": "Mn–Mn", "distance_Å": 4.75, "neighbours": 2, "spins": "half opposed", "J_meV": -0.01}, {"pair": "Mn–Mn", "distance_Å": 5.05, "neighbours": 2, "spins": "half opposed", "J_meV": -0.43}, {"pair": "Mn–Mn", "distance_Å": 5.12, "neighbours": 2, "spins": "opposed", "J_meV": -0.5}, {"pair": "Mn–Mn", "distance_Å": 6.73, "neighbours": 2, "spins": "opposed", "J_meV": -0.49}, {"pair": "Mn–Mn", "distance_Å": 7.68, "neighbours": 2, "spins": "half opposed", "J_meV": 0.0}, {"pair": "Mn–Mn", "distance_Å": 7.84, "neighbours": 2, "spins": "half opposed", "J_meV": 0.0}, {"pair": "Mn–Mn", "distance_Å": 8.45, "neighbours": 4, "spins": "parallel", "J_meV": 0.0}]}, "ground_state": {"method": "r²SCAN+U", "program": "dft", "energy_above_hull_meV_per_atom": 0, "magnetic_order": "antiferromagnetic"}, "notes_on_the_results": {"notes": ["They are fitted to E = −Σ J e·e over pairs of unit vectors, so a positive J favours parallel spins. There are 7 couplings, out to 8.5 Å, which take in those of longer bonds. The fit misses the energies by 0.00 meV per spin, where those energies span 2.4 meV per spin.", "All of one atom's couplings add up to: Mn +1.98 meV. In such a sum each counts as positive where it favours this order. In the model, parallel spins lie 2.4 meV per spin above this order, with the structure held.", "Cooled in UppASD, the model ends in a spiral or canted state, 0.04 meV per spin below this order. That gain is 4.4% of the cooled state's energy. In that state the Mn–Mn pairs at 5.05 Å that are parallel in this order have a mean cosine of −0.21, and the Mn–Mn pairs at 5.05 Å that are opposed in this order have a mean cosine of −0.21.", "In a classical Monte Carlo (UppASD) the cooled state orders at 3.4 K, against 8.0 K in mean field. Since that state isn't the collinear order that was calculated, neither of its temperatures is given as a value. In one direction its order has next to no stiffness, since its layers or chains are hardly coupled or since couplings cancel, and a lone layer or chain of such spins never quite orders. So the Monte Carlo's figure is only an estimate: the temperature at which the order spreads across the finite sample that was simulated, or across one of its layers. Whether and where the real crystal orders would depend on its anisotropy and on quantum fluctuations, which are left out."]}, "run_times": {"this_property": ["r²SCAN+U single point, 16 runs (spin-polarised): from 7 s (26 atoms, 36 k-points) to 30 s (52 atoms, 16 k-points) on 16 vCPUs (AMD EPYC), summing to 4.2 min.", "UppASD, classical Heisenberg Monte Carlo temperature scan with the model's ground state (4 spins and 32 couplings per cell, supercells of some thousands of spins): 51 s on 16 vCPUs (AMD EPYC).", "Together these used 81 vCPU-minutes."]}}